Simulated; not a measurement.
{"formula": "TiTaB4", "space_group": "P6/mmm", "property": "orbital make-up of the electronic states", "method": {"name": "r²SCAN, with Löwdin's projections of the states", "program": "our DFT code", "known_error": "In our tests on 61 crystals, our DFT code and VASP agreed within 0.05 eV on a centre and 1 point on a share nine times in ten, but another choice of orbitals often changes a share by 10 to 60% of itself, and typically moves a centre by 0.1 eV, or by 0.3 for an early metal's d and 0.7 for a metal's p."}, "notes": ["Our DFT code projects the states on free atoms' orbitals, made orthogonal by Löwdin's method, and our own script averages over energy, so counts and shares are approximate.", "A shell's centre is the mean energy of the middle 80% of its filled states, over all its element's atoms, and its marks are the means around their 10% and 90% points. Its count includes its share of the bonds, so a formally empty shell has one too.", "Energies are from the Fermi level, and states are counted down to −17 eV. A shell may have gaps between its marks, so its centre is a mean and needn't be a level. Weight in a distant band can pull a mark far out, and the centre too.", "Densities of states are of both spins, and are converged to about 5%, except beside narrow peaks and in dips. Those at the Fermi level are averaged over about 0.1 eV, so beside a steep edge they take in its tail.", "The rest of the states lies in shells that aren't named, such as most elements' outer s, or in no orbital, as between the atoms. Most metals' empty p shells aren't projected on, so their neighbours' counts and shares take in part of that weight.", "These states are calculated without spin–orbit coupling, which would split Ta 5d."], "structure": {"cell": {"a": 3.06, "c": 6.511}, "sites": [["Ti", "1a", 0, 0, 0], ["Ta", "1b", 0, 0, 0.5], ["B", "4h", "1/3", "2/3", 0.2432]], "relaxed_in": "r²SCAN", "starting_structure": "a calculated one from the Materials Project"}, "values": {"filled_shells": {"Ti 3d": {"electrons_per_atom": 2.9, "centre_eV": -3.68, "lower_mark_eV": -8.6, "upper_mark_eV": -0.7}, "Ta 5d": {"electrons_per_atom": 3.9, "centre_eV": -4.96, "lower_mark_eV": -10.5, "upper_mark_eV": -1.2}, "B 2p": {"electrons_per_atom": 2.5, "centre_eV": -6.22, "lower_mark_eV": -11.0, "upper_mark_eV": -3.4}}, "states_at_the_fermi_level_per_eV_per_atom": 0.22, "mean_states_per_eV_per_atom_in_ranges_from_the_fermi_level": {"−1.5 to 0 eV": 0.13, "−0.3 to 0 eV": 0.21, "0 to 0.3 eV": 0.25, "0 to 1.5 eV": 0.39}, "shares_at_the_fermi_level_percent": {"Ti 3d": 44, "Ta 5d": 34, "B 2p": 20, "the rest": 2}, "states_at_the_fermi_level_per_eV_per_atom_of_its_element": {"Ti 3d": 0.59, "Ta 5d": 0.46, "B 2p": 0.066}}, "ground_state": {"method": "r²SCAN", "program": "our DFT code", "energy_above_hull_meV_per_atom": 11, "magnetic_order": "none"}, "notes_on_the_results": {"notes": ["Within 1.5 eV of the Fermi level the density of states, per eV and atom and averaged over about 0.1 eV, is highest (0.53) at the upper end of that range. Within 1.5 eV of the Fermi level it is lowest (0.045) at −1.25 eV.", "The remaining notes are on the crystal's structure and ground state.", "Another structure of this formula, one from Alexandria in space group Immm, lies 7 meV per atom below the crystal."]}, "run_times": {"this_property": ["Our DFT code, r²SCAN single point with density of states (6 atoms, 1,014 k-points, 6,250-point k-mesh for the density of states): 12 s on 4 vCPUs (AMD EPYC)."]}}